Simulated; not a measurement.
{"formula": "Ni4PtSe8", "space_group": "C2/m", "property": "electric field gradients and quadrupole couplings", "method": {"name": "r²SCAN", "program": "dft", "known_error": "In our tests on 74 crystals, none a known magnet or with a U, 83 quadrupole couplings lay typically 10% from the measured ones, but small ones can be far off, and in four salts with nearly degenerate d orbitals Fe's Mössbauer splittings were mostly 1.6 to 3 times too large."}, "notes": ["Spin–orbit coupling is left out, which can move the gradients at and beside Pt. In our tests it moved some heavy elements' by next to nothing, and Bi's in Bi₂Se₃ by over half.", "The gradients are those of the magnetic state, whose order, uneven filling of the orbitals or slight distortion can give a site a gradient or an asymmetry that the structure's symmetry forbids. An NQR line leaves out the hyperfine field of that order, which would split it."], "caution": "Some of these results are doubtful; see the notes after them.", "values": {"sites": null}, "structure": {"cell": {"a": 11.01, "b": 7.125, "c": 8.183, "beta": 130.76}, "sites": [["Ni", "4g", 0, 0.2668, 0], ["Ni", "4i", 0.2655, 0, 0.512], ["Pt", "2c", 0, 0, 0.5], ["Se", "4i", 0.0197, 0, 0.8311], ["Se", "4i", 0.4652, 0, 0.1699], ["Se", "8j", 0.2193, 0.251, 0.6725]], "relaxed_in": "r²SCAN", "starting_structure": "a calculated one from the Alexandria database"}, "ground_state": {"method": "r²SCAN", "program": "dft", "energy_above_hull_meV_per_atom": 82, "magnetic_order": "antiferromagnetic", "kind_of_order_is_decided_in_this_method": false}, "notes_on_the_results": {"notes": ["The gradients are for atoms at rest. Vzz is the tensor's principal value of largest size, in 10²¹ V/m², and η its asymmetry. C_Q is the size of eQVzz/h, for ⁶¹Ni, which has spin 3/2 and Q = +162 mb (Stone, IAEA, INDC(NDS)-0833, 2021). A site's number counts its element's sites in the structure's order. None is given as a value, since a gradient at Ni didn't settle.", "The gradient at Ni1 didn't settle, since its Vzz of about −0.25 changes by 0.09 on a coarser mesh of k-points.", "At Ni2, Vzz = −0.79 at 36° to its shortest bond (to Se) and η = 0.21, so ⁶¹Ni has C_Q = 3.11 MHz and its NQR line at 1.57 MHz. A coarser mesh of k-points changes it by 12%.", "By Löwdin's projections, Ni2's d orbitals hold 8.71 electrons, and dxy + dx²−y² − (dxz + dyz)/2 − dz² is +0.01, with z along the axis of Vzz. These counts move charge from anions to cations, so they compare only between sites with like neighbours, and to about 0.03 electron. A positive imbalance makes Vzz more positive, but uneven p orbitals, which aren't counted, often outweigh it.", "Vzz at other sites: Pt −4.34, Se1 +16.4, Se2 −7.38, Se3 +13.7. Vzz at Pt is unsure, since it's what is left of large parts that cancel, on which our codes have disagreed.", "At another element's site that isn't called unsure, a coarser mesh of k-points may change the gradient by up to a quarter, or by 0.04 × 10²¹ V/m² where it is small.", "The remaining notes are on the crystal's structure and ground state.", "The magnetic order is undecided, since the lowest states are too close to rank with confidence. DFT often gives a metal weak moments that the real one lacks, so this one's may not be real."]}, "run_times": {"this_property": ["r²SCAN single point with electric field gradients, 2 runs (13 atoms, spin-polarised): 3.7 min (360 k-points) and 4.7 min (800 k-points) on 16 vCPUs.", "r²SCAN single point (13 atoms, 360 k-points, spin-polarised): 4.5 min on 16 vCPUs (Intel Xeon).", "Together these used 3.4 vCPU-hours."]}}